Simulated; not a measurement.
{"molecule": "ZrCpCl2", "what": "How dichloro(cyclopentadienyl)zirconium ionises, takes up an electron and breaks into ions, in the gas", "formula": "C5H5Cl2Zr", "ligands": {"Cp": "cyclopentadienyl"}, "about": "Each species is calculated as one molecule in vacuum, in its lowest form found. Molecules are chosen to fill series, and some have never been made.", "series": ["The ions of MCpCl2, in the gas", "The ions of ZrCl2X, in the gas", "The ions of ZrCpX2, in the gas", "The ions of ZrCpₙCl2, in the gas", "The ions of ZrCp₃₋ₙClₙ, in the gas", "The ions of ZrCpClₙ, in the gas", "Ions by the loss of Cp from MCpCl2, in the gas", "Ions by the loss of X from ZrCl2X, in the gas", "Ions by the loss of Cp from ZrCpX2, in the gas", "Ions by the loss of Cp from ZrCpClₙ, in the gas", "Ions by the loss of Cl from MCpCl2, in the gas", "Ions by the loss of Cl from ZrCl2X, in the gas", "Ions by the loss of X from ZrCpX2, in the gas", "Ions by the loss of Cl from ZrCpₙCl2, in the gas", "Ions by the loss of Cl from ZrCp₃₋ₙClₙ, in the gas", "Ions by the loss of Cl from ZrCpClₙ, in the gas"], "method": {"program": "PySCF 2.15.1, with density fitting. Our own code converges most of its orbitals, by direct minimisation, moves the atoms, and does some of its sums in a faster order.", "structures": "Relaxed in ωB97X-D3(BJ) and def2-TZVP (def2-SVP on C and H past 12 atoms), with core potentials beyond Kr, and with diffuse s and p functions for an anion. Differences of its forces gave the harmonic vibrations. Hirshfeld's charges and spins rest on spherical, spin-restricted Hartree–Fock atoms in their ground configurations, with fractional fillings.", "search": "A neutral's shapes, conformers and spins were searched with the learned potential OrbMol-v2, and then with DFT. Each ion was relaxed in its likely spins, first in def2-SVP, from the neutral's structure, from forms that the potential proposed and, with up to 8 atoms, from stretched and bent ones. It's the lowest form that any start reached, even if its bonds changed. Other isomers weren't searched for, and may lie lower.", "energies": "Differences of single points on those structures, with all electrons and scalar relativity (X2C), in x2c-TZVPPall with diffuse s, p and d functions (on H, x2c-TZVPall with a diffuse s). Each electronic state is the lowest found in ωB97X-D3(BJ), and the other methods start from it. Open shells are unrestricted, and so is a singlet where that was found to lower it. The main method is ωB97M-V, whose VV10 term is added after convergence, and B2GP-PLYP is a double hybrid. Each species has the spin that is lowest in ωB97M-V, unless all three other functionals put another lower. PBE0, and r²SCAN more so, tend to spread a hole or an extra electron too widely, which makes such ions too stable. An anion counts only if it holds its electron, in ωB97M-V and at its own structure, since the energy of one that doesn't depends on the basis.", "CCSD(T)": "On BHandHLYP's determinant of the same state, in x2c-QZVPPall with diffuse s to f functions (on H, x2c-TZVPPall with diffuse s and p). The empty orbitals are cut to the natural ones with fillings over about 10⁻⁴, and MP2 adds the rest. The valence is correlated, with the outer core of groups 1 to 12 and the filled d shell of groups 13 and 14. It isn't extrapolated to a complete basis.", "shared_terms": "Every method's value includes the same spin–orbit shift, from two-component X2C with Boettger's screening, in a split-valence basis, with 30% exact and 70% non-collinear Slater exchange, whose spin part is scaled where a transition metal's spin would otherwise change. In tests that scaling itself lowered a state by up to 0.14 eV (2% of an ionisation energy), and which states had it isn't recorded. The shift can also miss much of a degenerate level's lowering, which matters most in small radicals of heavy metals. Adiabatic values and thresholds are for 0 K, with the same unscaled zero-point energies. Vertical ones have none. An affinity is positive where the anion lies below the neutral.", "neutrals_whose_search_was_refined_in_PBE0-D3(BJ)_in_dft": ["ZrCpCl2", "ZrCl2", "Cp"]}, "checks_against_measurements": ["On 24 measured vertical ionisation energies of transition metals' compounds (d⁰ and d¹⁰ halides and oxides, metallocenes and two carbonyls), ωB97M-V is off by a mean of 0.22 eV (2.3%), which passes the limit of 5% that was set beforehand, as do its trends. It had no case like this one, so this counts as unchecked.", "On 23 measured adiabatic ionisation energies of transition metals' compounds (small oxides, carbonyls, Cp compounds and three monofluorides), ωB97M-V is off by a mean of 0.22 eV (2.9%), which passes the limit of 5% that was set beforehand, as do its trends. It had no case like this one, so this counts as unchecked.", "On 36 measured adiabatic electron affinities of transition metals' compounds (mostly oxides and carbonyls, with only two halides), ωB97M-V is off by a mean of 0.20 eV (9.8%), which passes the limit of 12% that was set beforehand, as do its trends. It had no case like this one, so this counts as unchecked.", "On 14 measured vertical detachment energies (two thirds of them of metal halides' closed-shell anions), ωB97M-V is off by a mean of 0.13 eV (2.7%), but that is too few to judge. It gave no value for 1 more. Its mean signed error is -2.0%, and its largest is 0.22 eV. Its differences between related molecules are 17% off, and 5 of the 5 that are clearly not zero have the right sign. The other methods' mean errors are PBE0-D3(BJ) 11.1% on 14, r²SCAN-D4 15.0% on 14, B2GP-PLYP-D3(BJ) 5.4% on 14, CCSD(T) 1.2% on 14.", "On 16 measured thresholds of dissociative ionisation (of halomethanes, three hydrides and three carbonyls), ωB97M-V is off by a mean of 0.25 eV (2.1%), which passes the limit of 3% that was set beforehand, as do its trends. It had no case like this one, so this counts as unchecked.", "Vertical affinities and the other thresholds have no check of their own."], "check_of_the_search": "120 of these molecules, of up to 25 atoms, were drawn at random and calculated again from other starts, with twice the search. Of 63 main-group ones, 59 kept their ionisation energies and adiabatic affinity within 0.05 eV (about 0.5% of an ionisation energy), and in 1 a value changed by over 0.2 eV or only one search found the ion. Of 57 with a transition metal, 54 kept their ionisation energies and adiabatic affinity within 0.05 eV (about 0.5% of an ionisation energy), and in none a value changed by over 0.2 eV or only one search found the ion.", "check_in_a_second_code": "Psi4 1.11 repeated ωB97M-V's single points for 56 small molecules drawn at random, from its own first guess and with no search for the electronic state. Of 99 adiabatic ionisation energies and affinities, 88 agree within 0.02 eV (about 0.2% of an ionisation energy, or 1% of an affinity), and 9 differ by over 0.1 eV. In 8 of those Psi4's total energies are the higher, as they would be if it stopped in a higher state. The median difference is 0.3 meV. ", "doubts": ["Some of these results are doubtful; see the notes after them."], "ionisation": {"vertical_ionisation_energy": {"eV": {"ωB97M-V": 6.97, "PBE0-D3(BJ)": 6.95, "r²SCAN-D4": 6.95, "B2GP-PLYP-D3(BJ)": 6.91, "CCSD(T)": 6.99}, "agreement": "They agree on its sign, and span 0.08 eV (1% of ωB97M-V's).", "of_which_eV": {"spin–orbit": 0.0}}, "adiabatic_ionisation_energy": {"eV": {"ωB97M-V": 6.91, "PBE0-D3(BJ)": 6.87, "r²SCAN-D4": 6.89, "B2GP-PLYP-D3(BJ)": 6.85, "CCSD(T)": 6.93}, "agreement": "They agree on its sign, and span 0.08 eV (1% of ωB97M-V's).", "of_which_eV": {"zero-point": 0.02, "spin–orbit": 0.0}}, "the_ion's_relaxation_from_the_neutral's_structure_in_ωB97M-V_eV": -0.08, "the_orbital_that_is_emptied_in_ωB97M-V": {"percent_on": {"Zr 4d": 76, "Zr 5s": 15, "C 2p": 4}, "rms_radius_Å": 1.6, "without_that_electron_it_is_a": "singlet"}}, "attachment": {"vertical_electron_affinity": {"eV": {"ωB97M-V": 0.7, "PBE0-D3(BJ)": 0.67, "r²SCAN-D4": 0.7, "B2GP-PLYP-D3(BJ)": 0.67, "CCSD(T)": 0.76}, "agreement": "They agree on its sign, and span 0.09 eV (13% of ωB97M-V's).", "of_which_eV": {"spin–orbit": 0.0}}, "adiabatic_electron_affinity": {"eV": {"ωB97M-V": 0.92, "PBE0-D3(BJ)": 0.97, "r²SCAN-D4": 0.98, "B2GP-PLYP-D3(BJ)": 0.85, "CCSD(T)": 0.9}, "agreement": "They agree on its sign, and span 0.13 eV (14% of ωB97M-V's).", "of_which_eV": {"zero-point": 0.06, "spin–orbit": 0.0}}, "anion's_vertical_detachment_energy": {"eV": {"ωB97M-V": 1.13, "PBE0-D3(BJ)": 1.21, "r²SCAN-D4": 1.21, "B2GP-PLYP-D3(BJ)": 1.09, "CCSD(T)": 1.13}, "agreement": "They agree on its sign, and span 0.12 eV (11% of ωB97M-V's).", "of_which_eV": {"spin–orbit": 0.0}}, "the_ion's_relaxation_from_the_neutral's_structure_in_ωB97M-V_eV": -0.16, "the_extra_electron's_orbital_in_the_relaxed_anion_in_ωB97M-V": {"percent_on": {"Zr 4d": 71, "C 2p": 15, "Cl 3p": 8, "beyond the free atoms' filled and partly filled shells": 5}, "rms_radius_Å": 1.8, "without_that_electron_it_is_a": "doublet"}}, "breaking": {"a_threshold_is": "The least energy that an electron has to bring, for two parts at rest in their lowest forms. An ion can appear later than that, since no barrier or rate of breaking is calculated, and attachment happens only at the molecule's resonances, which aren't calculated either. A negative threshold means that the step gives out energy. To break a bond into neutrals or an ion pair, an electron usually has to excite the molecule first, which can take several eV more than the energy given. Only the breaks that are listed were calculated, and another, such as one within a ligand or the loss of H2 or HX, may need less.", "breaks": [{"parts": [{"species": "ZrCl2", "name": "zirconium dichloride", "spins": {"ZrCl2": "triplet", "ZrCl2⁺": "doublet", "ZrCl2⁻": "doublet"}, "in_ωB97M-V_eV": {"adiabatic ionisation energy": 7.2, "adiabatic electron affinity": 1.56}}, {"species": "Cp", "name": "cyclopentadienyl radical", "spins": {"Cp": "doublet", "Cp⁺": "triplet", "Cp⁻": "singlet"}, "in_ωB97M-V_eV": {"adiabatic ionisation energy": 8.32, "adiabatic electron affinity": 1.78}}], "thresholds": [{"bond dissociation energy at 0 K": "ZrCpCl2 → ZrCl2 + Cp", "eV": {"ωB97M-V": 4.8, "PBE0-D3(BJ)": 4.71, "r²SCAN-D4": 4.58, "B2GP-PLYP-D3(BJ)": 4.93, "CCSD(T)": 4.91}, "agreement": "They agree on its sign, and span 0.35 eV (7% of ωB97M-V's).", "of_which_eV": {"zero-point": -0.19, "spin–orbit": -0.01}}, {"dissociative ionisation": "e⁻ + ZrCpCl2 → ZrCl2⁺ + Cp + 2 e⁻", "eV": {"ωB97M-V": 12.0, "PBE0-D3(BJ)": 11.93, "r²SCAN-D4": 11.78, "B2GP-PLYP-D3(BJ)": 12.17, "CCSD(T)": 12.17}, "agreement": "They agree on its sign, and span 0.39 eV (3% of ωB97M-V's).", "of_which_eV": {"zero-point": -0.17, "spin–orbit": 0.0}, "dissociation_energy_of_ZrCpCl2⁺_into_these_in_ωB97M-V_eV": 5.09}, {"dissociative ionisation": "e⁻ + ZrCpCl2 → ZrCl2 + Cp⁺ + 2 e⁻", "eV": {"ωB97M-V": 13.12, "PBE0-D3(BJ)": 12.95, "r²SCAN-D4": 12.77, "B2GP-PLYP-D3(BJ)": 13.12, "CCSD(T)": 13.3}, "agreement": "They agree on its sign, and span 0.53 eV (4% of ωB97M-V's).", "of_which_eV": {"zero-point": -0.11, "spin–orbit": -0.01}, "dissociation_energy_of_ZrCpCl2⁺_into_these_in_ωB97M-V_eV": 6.2}, {"dissociative attachment": "e⁻ + ZrCpCl2 → ZrCl2⁻ + Cp", "eV": {"ωB97M-V": 3.24, "PBE0-D3(BJ)": 3.44, "r²SCAN-D4": 3.25, "B2GP-PLYP-D3(BJ)": 3.47, "CCSD(T)": 3.33}, "agreement": "They agree on its sign, and span 0.23 eV (7% of ωB97M-V's).", "of_which_eV": {"zero-point": -0.19, "spin–orbit": -0.03}, "dissociation_energy_of_ZrCpCl2⁻_into_these_in_ωB97M-V_eV": 4.17}, {"dissociative attachment": "e⁻ + ZrCpCl2 → ZrCl2 + Cp⁻", "eV": {"ωB97M-V": 3.02, "PBE0-D3(BJ)": 2.97, "r²SCAN-D4": 2.89, "B2GP-PLYP-D3(BJ)": 3.1, "CCSD(T)": 3.1}, "agreement": "They agree on its sign, and span 0.21 eV (7% of ωB97M-V's).", "of_which_eV": {"zero-point": -0.18, "spin–orbit": -0.01}, "dissociation_energy_of_ZrCpCl2⁻_into_these_in_ωB97M-V_eV": 3.94}, {"ion pair": "e⁻ + ZrCpCl2 → ZrCl2⁺ + Cp⁻ + e⁻", "eV": {"ωB97M-V": 10.22, "PBE0-D3(BJ)": 10.2, "r²SCAN-D4": 10.09, "B2GP-PLYP-D3(BJ)": 10.33, "CCSD(T)": 10.36}, "agreement": "They agree on its sign, and span 0.27 eV (3% of ωB97M-V's).", "of_which_eV": {"zero-point": -0.17, "spin–orbit": 0.0}}]}, {"parts": [{"species": "ZrCpCl", "name": "chloro(cyclopentadienyl)zirconium", "spins": {"ZrCpCl": "triplet", "ZrCpCl⁺": "doublet", "ZrCpCl⁻": "quartet"}, "in_ωB97M-V_eV": {"adiabatic ionisation energy": 6.21, "adiabatic electron affinity": 0.68}}, {"species": "Cl", "name": "chlorine atom", "spins": {"Cl": "doublet", "Cl⁺": "triplet", "Cl⁻": "singlet"}, "in_ωB97M-V_eV": {"adiabatic ionisation energy": 12.99, "adiabatic electron affinity": 3.59}}], "thresholds": [{"bond dissociation energy at 0 K": "ZrCpCl2 → ZrCpCl + Cl", "eV": {"ωB97M-V": 5.18, "PBE0-D3(BJ)": 5.06, "r²SCAN-D4": 5.11, "B2GP-PLYP-D3(BJ)": 5.16, "CCSD(T)": 5.14}, "agreement": "They agree on its sign, and span 0.12 eV (2% of ωB97M-V's).", "of_which_eV": {"zero-point": -0.07, "spin–orbit": -0.04}}, {"dissociative ionisation": "e⁻ + ZrCpCl2 → ZrCpCl⁺ + Cl + 2 e⁻", "eV": {"ωB97M-V": 11.38, "PBE0-D3(BJ)": 11.37, "r²SCAN-D4": 11.53, "B2GP-PLYP-D3(BJ)": 11.48, "CCSD(T)": 11.54}, "agreement": "They agree on its sign, and span 0.17 eV (1% of ωB97M-V's).", "of_which_eV": {"zero-point": -0.05, "spin–orbit": -0.04}, "dissociation_energy_of_ZrCpCl2⁺_into_these_in_ωB97M-V_eV": 4.47}, {"dissociative ionisation": "e⁻ + ZrCpCl2 → ZrCpCl + Cl⁺ + 2 e⁻", "eV": {"ωB97M-V": 18.16, "PBE0-D3(BJ)": 18.03, "r²SCAN-D4": 18.14, "B2GP-PLYP-D3(BJ)": 18.05, "CCSD(T)": 18.04}, "agreement": "They agree on its sign, and span 0.13 eV (1% of ωB97M-V's).", "of_which_eV": {"zero-point": -0.07, "spin–orbit": -0.02}, "dissociation_energy_of_ZrCpCl2⁺_into_these_in_ωB97M-V_eV": 11.25}, {"dissociative attachment": "e⁻ + ZrCpCl2 → ZrCpCl⁻ + Cl", "eV": {"ωB97M-V": 4.49, "PBE0-D3(BJ)": 4.21, "r²SCAN-D4": 4.21, "B2GP-PLYP-D3(BJ)": 4.45, "CCSD(T)": 4.36}, "agreement": "They agree on its sign, and span 0.28 eV (6% of ωB97M-V's).", "of_which_eV": {"zero-point": -0.11, "spin–orbit": -0.04}, "dissociation_energy_of_ZrCpCl2⁻_into_these_in_ωB97M-V_eV": 5.42}, {"dissociative attachment": "e⁻ + ZrCpCl2 → ZrCpCl + Cl⁻", "eV": {"ωB97M-V": 1.59, "PBE0-D3(BJ)": 1.54, "r²SCAN-D4": 1.54, "B2GP-PLYP-D3(BJ)": 1.66, "CCSD(T)": 1.62}, "agreement": "They agree on its sign, and span 0.12 eV (8% of ωB97M-V's).", "of_which_eV": {"zero-point": -0.07, "spin–orbit": 0.0}, "dissociation_energy_of_ZrCpCl2⁻_into_these_in_ωB97M-V_eV": 2.51}, {"ion pair": "e⁻ + ZrCpCl2 → ZrCpCl⁺ + Cl⁻ + e⁻", "eV": {"ωB97M-V": 7.8, "PBE0-D3(BJ)": 7.85, "r²SCAN-D4": 7.96, "B2GP-PLYP-D3(BJ)": 7.97, "CCSD(T)": 8.01}, "agreement": "They agree on its sign, and span 0.21 eV (3% of ωB97M-V's).", "of_which_eV": {"zero-point": -0.05, "spin–orbit": 0.0}}]}], "notes": ["In ωB97M-V the lowest dissociative ionisation here is e⁻ + ZrCpCl2 → ZrCpCl⁺ + Cl + 2 e⁻, at 11.38 eV. It's the lowest in the other methods too.", "In ωB97M-V the lowest dissociative attachment here is e⁻ + ZrCpCl2 → ZrCpCl + Cl⁻, at 1.59 eV. It's the lowest in the other methods too."]}, "structures": [{"species": "ZrCpCl2", "spin": "doublet", "⟨S²⟩_in_ωB97M-V": 0.75, "in_ωB97X-D3(BJ)": {"parts": [{"part": "Zr", "count": 1, "Hirshfeld_charge_e": 0.46, "Hirshfeld_spin": 0.86}, {"part": "Cp", "count": 1, "distances_Å": {"Zr–C": [2.441, 2.448, 2.454, 2.488, 2.491]}, "Hirshfeld_charge_e": 0.03, "Hirshfeld_spin": 0.11}, {"part": "Cl", "count": 2, "distances_Å": {"Zr–Cl": 2.366}, "Hirshfeld_charge_e": -0.24, "Hirshfeld_spin": 0.01}], "angles_degrees": {"Cl–Zr–Cl": [118], "Cl–Zr–Cp": [119, 122]}, "zero_point_energy_eV": 2.375, "atoms_Å": "Zr 0.000 0.000 0.000; C 1.743 -1.708 0.500; C 1.608 -1.669 -0.906; C 0.291 -2.090 -1.241; C -0.378 -2.411 -0.027; C 0.511 -2.157 1.053; H 2.626 -1.408 1.065; H 2.370 -1.331 -1.610; H -0.115 -2.190 -2.248; H -1.409 -2.755 0.063; H 0.301 -2.310 2.112; Cl -2.296 0.474 0.323; Cl 1.511 1.815 -0.179"}}, {"species": "ZrCpCl2⁺", "spin": "singlet", "spins_relaxed": ["singlet", "triplet"], "starts_relaxed": {"by the learned potential": 44, "by DFT": 4}, "in_ωB97X-D3(BJ)": {"parts": [{"part": "Zr", "count": 1, "Hirshfeld_charge_e": 0.85}, {"part": "Cp", "count": 1, "distances_Å": {"Zr–C": [2.417, 2.428, 2.44, 2.454, 2.454]}, "Hirshfeld_charge_e": 0.35}, {"part": "Cl", "count": 2, "distances_Å": {"Zr–Cl": 2.295}, "Hirshfeld_charge_e": -0.1}], "angles_degrees": {"Cl–Zr–Cl": [116], "Cl–Zr–Cp": [119]}, "zero_point_energy_eV": 2.392, "atoms_Å": "Zr 0.000 0.000 0.000; C 1.121 0.383 -2.120; C -0.146 1.000 -2.236; C -0.202 2.063 -1.286; C 1.050 2.131 -0.616; C 1.859 1.076 -1.108; H 1.471 -0.475 -2.697; H -0.947 0.696 -2.912; H -1.048 2.739 -1.131; H 1.327 2.836 0.170; H 2.876 0.846 -0.783; Cl 0.880 0.097 2.117; Cl -0.799 -2.043 -0.671"}}, {"species": "ZrCpCl2⁻", "spin": "triplet", "⟨S²⟩_in_ωB97M-V": 2.0, "spins_relaxed": ["singlet", "triplet"], "electronic_energies_of_other_low_spins_over_this_one_eV": {"singlet": {"ωB97M-V": 0.08, "PBE0-D3(BJ)": 0.2, "r²SCAN-D4": 0.18, "B2GP-PLYP-D3(BJ)": 0.01}}, "starts_relaxed": {"by the learned potential": 44, "by DFT": 4}, "in_ωB97X-D3(BJ)": {"parts": [{"part": "Zr", "count": 1, "Hirshfeld_charge_e": 0.2, "Hirshfeld_spin": 1.49}, {"part": "Cp", "count": 1, "distances_Å": {"Zr–C": [2.413, 2.417, 2.459, 2.466, 2.499]}, "Hirshfeld_charge_e": -0.4, "Hirshfeld_spin": 0.4}, {"part": "Cl", "count": 1, "distances_Å": {"Zr–Cl": 2.496}, "Hirshfeld_charge_e": -0.4, "Hirshfeld_spin": 0.06}, {"part": "Cl", "count": 1, "distances_Å": {"Zr–Cl": 2.484}, "Hirshfeld_charge_e": -0.4, "Hirshfeld_spin": 0.06}], "angles_degrees": {"Cl–Zr–Cl": [108], "Cl–Zr–Cp": [122, 129]}, "zero_point_energy_eV": 2.313, "atoms_Å": "Zr 0.000 0.000 0.000; C 1.276 -1.980 0.541; C 1.118 -1.948 -0.882; C -0.271 -2.145 -1.172; C -0.948 -2.311 0.064; C -0.013 -2.195 1.123; H 2.213 -1.865 1.087; H 1.914 -1.816 -1.616; H -0.722 -2.188 -2.163; H -2.029 -2.411 0.183; H -0.234 -2.278 2.187; Cl -2.239 1.087 0.194; Cl 1.729 1.782 -0.076"}}], "notes_on_the_results": {"doubts": ["The singlet of ZrCpCl2⁻ lies too close to its triplet to be sure of its spin.", "The methods disagree on the spin of ZrCpCl⁻: the doublet is lower in ωB97M-V, by up to 0.03 eV. The relaxed ZrCpCl⁻ is taken as the quartet in every method.", "In ωB97M-V, ZrCpCl2⁻ at the neutral's structure is a mixture of spins (⟨S²⟩ is 0.26, against 0.00 for a pure singlet), and no energy is corrected for that."]}, "run_times": ["ωB97X-D3(BJ) relaxations of a neutral species, with its vibrations, and its single points in four functionals and with spin–orbit coupling, and its ions at that structure, its Hartree–Fock orbitals and its dipole in small fields, in PySCF, 2 runs (12 to 13 atoms): 1,864 to 2,683 s each on 8 vCPUs (AMD EPYC).", "CCSD(T) in a quadruple-zeta basis, in PySCF, 6 runs (13 atoms): 688 to 13,531 s each on 32 vCPUs (AMD EPYC).", "search over the ions' shapes, conformers and spins, with the learned potential OrbMol-v2, 4 runs (3 to 13 atoms): 17 to 84 s each on 4 vCPUs (AMD EPYC, Intel Xeon).", "ωB97X-D3(BJ) relaxations of a cation, with its vibrations, and its single points in four functionals and with spin–orbit coupling, in PySCF, 2 runs (12 to 13 atoms): 973 to 2,276 s each on 8 vCPUs (AMD EPYC).", "ωB97X-D3(BJ) relaxations of an anion, with its vibrations, and its single points in four functionals and with spin–orbit coupling, in PySCF, 2 runs (12 to 13 atoms): 2,311 to 2,914 s each on 8 vCPUs (AMD EPYC).", "ωB97X-D3(BJ) relaxations of a neutral species, with its vibrations, and its single points in four functionals and with spin–orbit coupling, and its ions at that structure, its Hartree–Fock orbitals and its dipole in small fields, in PySCF, 3 runs (1 to 10 atoms): 20 to 519 s each on 4 vCPUs (AMD EPYC).", "CCSD(T) in a quadruple-zeta basis, in PySCF, 6 runs (3 to 10 atoms): 145 to 997 s each on 8 vCPUs (AMD EPYC, Intel Xeon).", "ωB97X-D3(BJ) relaxations of a cation, with its vibrations, and its single points in four functionals and with spin–orbit coupling, in PySCF, 3 runs (1 to 10 atoms): 14 to 537 s each on 4 vCPUs (AMD EPYC).", "ωB97X-D3(BJ) relaxations of an anion, with its vibrations, and its single points in four functionals and with spin–orbit coupling, in PySCF, 3 runs (1 to 10 atoms): 13 to 561 s each on 4 vCPUs (AMD EPYC).", "search over shapes, conformers and spins, with the learned potential OrbMol-v2 (12 atoms): 52 s on 4 vCPUs (AMD EPYC).", "CCSD(T) in a quadruple-zeta basis, in PySCF, 6 runs (12 atoms): 3,633 to 7,277 s each on 16 vCPUs (AMD EPYC, Intel Xeon).", "CCSD(T) in a quadruple-zeta basis, in PySCF, 3 runs (1 atoms): 6 to 10 s each on 4 vCPUs (AMD EPYC).", "a repeat of two charges' ωB97M-V single points, for the orbital between them, in PySCF (13 atoms): 217 s on 8 vCPUs (Intel Xeon)."]}